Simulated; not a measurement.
{"formula": "Ba2ZnSi2O7", "space_group": "C2/c", "property": "point defect", "of": {"defect": "O vacancy", "site": ["O", "8f", 0.199, 0.1573, 0.7649]}, "method": {"name": "DD-RSH-CAM supercell at one k-point, with the atoms held where r²SCAN left them after a search in PBEsol, and corrected for its size", "program": "VASP 6.6.1, with our DFT code for the band gap and the permittivities, and pydefect 0.10.1 for the correction", "known_error": "Seven anion vacancies' levels were 0.2 eV from measured ones on average."}, "notes": ["VASP then ran DD-RSH-CAM on four of the defect's structures and on the perfect cell, with the atoms held. Those are the states that were stable in r²SCAN or might become so, and the hybrid hasn't tested any other charge. The valence-band top is the perfect cell's highest level, moved by r²SCAN's step from its k-point to the true top, and the gap of 8.1 eV is DD-RSH-CAM's by our DFT code. DD-RSH-CAM's share of exact exchange falls from 100% at short range to 33% at long range, which is the inverse of the crystal's electronic permittivity, and is half way between at 0.3 Å.", "In our tests on nine oxides of Zn, Cd or main-group metals, DD-RSH-CAM's gap was always wider than the measured one, by 0.7 eV on average. So this gap may be too wide, and levels may lie nearer one edge or both than is given.", "The remaining notes are on the crystal's structure and ground state.", "The gap in r²SCAN is typically 20 to 30% too narrow, by our tests."], "caution": "Some of these results are doubtful; see the notes after them.", "values": {"host_band_gap_eV": 8.08, "stable_charges": [2, 0], "further_charges_may_be_stable": true, "transition_levels": [{"charges": "+2/0", "above_valence_band_eV": 4.53, "below_conduction_band_eV": 3.55}]}, "structure": {"cell": {"a": 8.44, "b": 10.74, "c": 8.448, "beta": 111.07}, "sites": [["Ba", "8f", 0.2263, 0.0424, 0.4738], ["Zn", "4e", 0, 0.7416, 0.25], ["Si", "8f", 0.1141, 0.2816, 0.1371], ["O", "4e", 0, 0.3333, 0.25], ["O", "8f", 0.0286, 0.3525, 0.9555], ["O", "8f", 0.1093, 0.1323, 0.1322], ["O", "8f", 0.199, 0.1573, 0.7649]], "relaxed_in": "r²SCAN", "starting_structure": "a measured one from the Crystallography Open Database"}, "ground_state": {"method": "r²SCAN", "program": "our DFT code", "energy_above_hull_meV_per_atom": 0, "magnetic_order": "none"}, "notes_on_the_results": {"notes": ["Charges from +2 to 0 were calculated, in a supercell of 72 atoms whose images lie 9.6 Å apart. There, at one mean-value k-point, away from Γ, VASP relaxed about 16 defect structures with PBEsol, and then, with r²SCAN, the best at each charge that the defect held. A relaxation stops, often at its first step in the second functional, once it is predicted to gain under 4 meV more in the first or 8 meV in the second, and that gain is counted. One that runs out of steps may have up to 50 meV left. The size correction (after Kumagai and Oba) uses a static permittivity of 7.6 to 9.8 by axis. Of three sites it is on the one that is lowest at a charge of +2, by 0.33 and 0.88 eV in PBEsol. Its other charges were started only there, and on another site its levels may differ. Of the four sites that O has, only three were calculated.", "As the Fermi level rises through the gap, the defect's charge goes from +2 to 0. (+2/0) lies 4.53 eV above the valence-band top and 3.55 eV below the conduction-band bottom. It takes more than one electron at once (negative U), and there the charge +1 lies 0.26 eV higher. No negative state was found to be stable in the gap.", "Counting from the valence-band top, the study from r²SCAN's energies, in HSE06's gap of 5.9 eV, has (+2/0) at 2.70 eV. That puts (+2/0) 3.22 eV below HSE06's conduction-band bottom.", "At a charge of +2, one O atom nearby moves 2.6 Å, into the empty site (so that the vacancy is then on that atom's site), and then has 1 Si at 1.58 Å and 1 Zn at 2.00 Å, while one other O atom moves 1.8 Å towards the site. At a charge of 0, its nearest Si (at first 1.63 Å away) moves about 0.1 Å inwards, and its nearest Zn (at first 1.97 Å away) moves about 0.35 Å inwards.", "At a charge of +1, DD-RSH-CAM leaves a force of 1.1 eV/Å, net of any in the perfect cell, on an atom of a localised state that misses being stable by 0.26 eV, so that state might gain up to some tenths of an eV by relaxing.", "Where this defect's charge is +2 or +1, an atom has left its site, or a carrier lies some way off, so the defect has no clear centre. The size correction's point charge is then put at whichever of several places, among the defect's parts, makes the correction largest. One point charge describes so extended a defect only roughly, so those energies and their levels are less sure.", "No run was made at a negative charge, since the search stops where PBEsol shows no level of the defect's own for more electrons, so such a state isn't ruled out.", "At a charge of +2 the vacancy has moved from the site that is named to a neighbouring one, which may be of another kind. Only the nearest neighbours are listed, so longer bonds may be left out.", "At +2 the search also started with the cation that has lost its O bonded to another anion nearby. The sites were compared without such starts, which only the reported one had. Where that left a charge with several likely forms, r²SCAN relaxed each, and chose among them. At +1 the hybrid was also run on a form or spin that lay a little higher, and took the lower by its own energies. A lower form that none of the starts leads to isn't ruled out."]}, "run_times": {"this_property": ["Our DFT code, r²SCAN DFPT permittivity and Born charges with their ground state (24 atoms, 30 k-points, further k-points of its own for the field's response): 23 s on 16 vCPUs (AMD EPYC).", "Our DFT code, RPA@r²SCAN dielectric matrix at one q-point with its ground state (24 atoms, 2 k-points, 1,491 empty bands, 150 eV screening cutoff): 40 s on 16 vCPUs (AMD EPYC).", "Our DFT code, DD-RSH-CAM single point (24 atoms, 18 k-points): 65 s on 16 vCPUs (AMD EPYC).", "Our DFT code, DD-RSH-CAM's screened stand-in single point with band energies (24 atoms, 18 k-points, bands at 1 k-point): 87 s on 16 vCPUs (AMD EPYC).", "Our DFT code, r²SCAN single point (24 atoms, 30 k-points): 13 s on 4 vCPUs (AMD EPYC).", "Our DFT code, HSE06 single point with band energies (24 atoms, 18 k-points, bands at 1 k-point): 77 s on 16 vCPUs (AMD EPYC).", "Our DFT code, r²SCAN single point with band energies (24 atoms, 63 k-points, bands at 4 k-points): 9 s on 16 vCPUs (AMD EPYC).", "Our DFT code, r²SCAN DFPT Γ-point phonons, permittivity and Born charges with their ground state (24 atoms, 30 k-points, further k-points of its own for the field's response): 55 s on 16 vCPUs (Intel Xeon).", "pydefect, finite-size charge corrections, 19 runs: 2 to 4 s each on 4 vCPUs (AMD EPYC), summing to 57 s.", "Its runs, timed or not, include those on the perfect crystal, and the semilocal search for the defect's structures."]}}